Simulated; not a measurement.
{"formula": "EuBe13", "space_group": "Fm-3c", "property": "magnetic ordering temperature, exchange couplings and magnons", "method": {"name": "r²SCAN+U (U = 5.4 eV on Eu) linear response, with a classical Monte Carlo", "program": "The DFT code and UppASD 6.0.2"}, "notes": ["The spins are turned slightly, with all the electrons free to relax, and the energy is mapped on E = −Σ J e·e over pairs of unit vectors, so a positive J favours parallel spins.", "The Curie–Weiss temperature is much rougher than an ordering temperature, and can have the wrong sign where couplings compete.", "A coupling's neighbours are the number of such pairs that an atom of its first site has, on average.", "The remaining notes are on the crystal's structure and ground state.", "r²SCAN puts Eu's filled 4f levels too high, which narrows the gap of a compound of divalent Eu or closes it, and its volume can be 5% too small. It also binds trivalent Eu too weakly, by about 0.6 eV for each Eu atom beyond its usual error, in our test against measurement.", "r²SCAN can choose the wrong magnetic order in a metal."], "caution": "Some of these results are doubtful; see the notes after them.", "structure": {"cell": {"a": 10.291}, "sites": [["Eu", "8a", 0.25, 0.25, 0.25], ["Be", "8b", 0, 0, 0], ["Be", "96i", 0, 0.1125, 0.1761]], "relaxed_in": "r²SCAN", "starting_structure": "a calculated one from the Materials Project"}, "values": {"curie_temperature_K": 25, "mean_field_temperature_K": 28, "curie_weiss_temperature_K": 28, "model_keeps_the_order": true, "magnon_bandwidth_meV": 3.4, "mean_spins_with_what_they_induce_μB": {"Eu": 7.13}, "chief_couplings": [{"pair": "Eu–Eu", "distance_Å": 5.15, "neighbours": 6, "J_meV": -0.01}, {"pair": "Eu–Eu", "distance_Å": 7.28, "neighbours": 12, "J_meV": 0.39}, {"pair": "Eu–Eu", "distance_Å": 8.91, "neighbours": 8, "J_meV": 0.02}, {"pair": "Eu–Eu", "distance_Å": 10.29, "neighbours": 6, "J_meV": -0.19}, {"pair": "Eu–Eu", "distance_Å": 11.51, "neighbours": 24, "J_meV": -0.03}, {"pair": "Eu–Eu", "distance_Å": 12.6, "neighbours": 24, "J_meV": 0.15}, {"pair": "Eu–Eu", "distance_Å": 15.44, "neighbours": 24, "J_meV": 0.03}, {"pair": "Eu–Eu", "distance_Å": 15.44, "neighbours": 6, "J_meV": 0.0}]}, "measured": ["Measurements find no magnetic order, down to 2 K, by magnetic susceptibility and heat capacity, on a single crystal (Hidaka et al., arXiv:1901.06120, 2019)."], "ground_state": {"method": "r²SCAN", "program": "dft", "energy_above_hull_meV_per_atom": 0, "magnetic_order": "ferromagnetic"}, "notes_on_the_results": {"notes": ["Europium's couplings are weak, so they can be sensitive to the PAW data, to the U, and to the orbitals on which that acts, which here are orthogonalised pseudo-atomic ones.", "In this calculation it is a metal.", "All of one atom's couplings add up to: Eu +7.21 meV. The model fades them out between 12 and 24 Å, and each sum is of the faded ones, though the chief couplings are given whole.", "In the model this order is stable against every small turn, so no spiral, canting or other order lies lower.", "The magnons are from linear spin-wave theory without anisotropy, and the stiffness D of ħω = Dq² is 37 meV Å². That is an exchange stiffness A of 0.78 pJ/m. But the long waves depend too much on distant couplings for that to be given as a value. The higher magnons would be broadened by the electrons' spin flips.", "The response is on a k-mesh of 343 points, with a smearing of 0.1 eV.", "A metal's distant couplings converge slowly. In our test on 142 metals of up to 16 atoms, by the force theorem, a k-mesh 1.5 times as fine, with the couplings faded out by 36 Å, changed the mean-field temperature by a median 1%. It changed those stiffnesses and magnon speeds that we would give as values by a median 3%, and one in ten by over 14%, and it reversed the order's stability against small turns in 9 of the metals."]}, "run_times": {"this_property": ["r²SCAN+U single point (28 atoms, 4×4×4 k-mesh, spin-polarised, light settings): 13 s on 4 vCPUs (AMD EPYC).", "r²SCAN+U single point with exchange couplings (28 atoms, 7×7×7 k-mesh, spin-polarised): 9.1 min on 8 vCPUs (Intel Xeon).", "UppASD, classical Heisenberg Monte Carlo temperature scan with the model's ground state and spin waves (2 spins and 436 couplings per cell, supercells of some thousands of spins): 4.9 min on 2 vCPUs (AMD EPYC).", "Together these used 83 vCPU-minutes."]}}